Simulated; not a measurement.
{"material": "amorphous As₁₄Te₇₄Se₁₂", "nominal_atomic_percent": {"As": 14.0, "Se": 12.0, "Te": 74.0}, "how_its_cells_were_made": "A learned potential (a NEP) cooled 6 melts of about 100 atoms (starting temperature 1200 K) at 0.7 K/ps, under 0.3 GPa, and another, PET-MAD, annealed them. VASP, in r²SCAN+rVV10 without spin, then relaxed each glass's atoms and volume at 0 K. The melts were cooled under a load, which was chosen to bring six trial glasses near their measured densities. So fast a quench leaves more disorder than a real glass has, and the composition may really crystallise or unmix.", "cell": "Number 5 of 6. One cell's values scatter about the glass's.", "atoms_in_the_cell": {"As": 14, "Se": 12, "Te": 74}, "structure": {"method": "A learned potential's quench, last relaxed in r²SCAN+rVV10 by our DFT code.", "cubic_cell_side_angstrom": 15.242, "positions_angstrom": {"As": [[7.14, 14.14, 1.75], [6.27, 11.33, 8.9], [14.15, 7.32, 8.9], [4.3, 9.74, 9.05], [10.02, 7.64, 14.96], [4.91, 2.35, 9.26], [10.67, 3.3, 12.45], [14.54, 13.08, 13.69], [4.69, 12.66, 3.52], [10.13, 8.28, 4.09], [12.82, 0.12, 0.69], [13.9, 0.15, 6.52], [8.9, 9.86, 0.18], [7.34, 9.75, 11.96]], "Se": [[0.94, 14.09, 12.07], [12.21, 8.14, 0.18], [1.05, 8.18, 9.51], [7.45, 0.48, 3.53], [6.91, 12.0, 2.96], [5.58, 11.84, 14.52], [13.48, 13.14, 7.24], [7.93, 8.19, 5.11], [9.84, 3.54, 10.17], [8.01, 9.86, 9.61], [1.1, 0.18, 6.19], [12.43, 12.72, 11.34]], "Te": [[1.1, 5.55, 12.13], [2.16, 5.17, 9.12], [10.91, 6.11, 9.97], [13.67, 12.28, 3.37], [9.5, 6.7, 7.67], [6.36, 6.47, 9.6], [13.77, 3.92, 7.21], [2.16, 4.75, 0.71], [4.3, 7.1, 12.61], [0.89, 0.98, 14.61], [10.42, 12.96, 9.81], [5.49, 0.19, 10.66], [12.5, 8.76, 10.36], [0.94, 2.33, 1.72], [14.85, 10.48, 13.37], [2.86, 10.79, 3.21], [3.24, 10.08, 6.61], [8.62, 6.28, 12.84], [13.84, 1.53, 8.77], [5.28, 6.58, 2.81], [1.33, 10.48, 0.39], [6.33, 9.35, 15.04], [13.17, 4.12, 15.04], [12.02, 1.04, 12.29], [10.1, 14.21, 6.31], [3.26, 7.48, 15.17], [3.74, 0.64, 12.74], [13.35, 15.04, 3.26], [13.8, 9.27, 6.58], [4.31, 2.72, 4.36], [13.94, 5.17, 10.8], [8.44, 2.36, 13.62], [5.24, 1.54, 14.88], [11.47, 6.59, 5.66], [10.83, 1.95, 1.1], [1.57, 13.11, 4.4], [14.36, 2.52, 12.74], [6.99, 5.82, 4.9], [0.91, 13.36, 0.52], [14.83, 3.4, 4.76], [7.92, 2.63, 6.6], [9.24, 0.14, 10.48], [9.54, 10.73, 13.01], [10.2, 1.42, 7.64], [0.32, 10.76, 9.86], [4.39, 4.32, 12.54], [0.59, 11.68, 7.04], [4.55, 5.63, 7.7], [4.59, 14.85, 1.57], [2.3, 4.39, 5.16], [8.53, 14.87, 13.22], [14.63, 13.72, 9.99], [5.0, 3.94, 1.91], [6.93, 6.22, 15.14], [10.0, 0.02, 3.75], [5.84, 0.94, 7.18], [10.24, 10.68, 5.22], [11.43, 10.06, 7.9], [7.03, 11.53, 6.39], [1.31, 7.16, 3.38], [11.77, 13.07, 15.21], [12.31, 5.76, 2.13], [11.18, 11.65, 2.37], [5.92, 12.07, 11.96], [11.57, 3.29, 3.44], [2.31, 2.26, 9.1], [4.54, 12.88, 6.19], [14.88, 9.07, 2.24], [3.07, 11.41, 10.75], [6.95, 4.2, 11.26], [1.35, 7.76, 6.13], [15.14, 6.11, 14.68], [9.36, 5.79, 1.49], [2.04, 14.41, 8.36]]}}, "density": {"method": "The volume that VASP's r²SCAN+rVV10 gave after the learned potential's quench.", "known_error": "It was about 4% under the measured density in 32 chalcogenide glasses and films.", "g_per_cm3": 5.36}, "thermal_conductivity": {"method": "Calculated by the harmonic theory of Allen and Feldman, in r²SCAN+rVV10 without spin, by our plane-wave PAW DFT code. That relaxed the cell's atoms again at its volume, to 0.003 eV/Å, and found its force constants by perturbation theory, at 300 eV and Γ. They were interpolated to 4×4×4 wavevectors, with the long-ranged forces of the Born charges. A mode's diffusivity sums its couplings to the others by the heat flux, and we gave that sum's delta function a Gaussian's standard deviation of 0.27 meV, which is four spacings of the lower half of the modes. The modes have Bose–Einstein statistics, and the structure is frozen at every temperature. Anharmonicity, the long free paths of sound waves, any electrons' heat and a film's interfaces are left out.", "known_error": "It usually reads low, and it failed its check on changes. For about 35 chalcogenide glasses and films at room temperature, it gave a median of about 0.75 of the measured value, and 0.6 to 1.15 for eight in ten. Most bulk selenides read about 0.7, as did Ge₂Sb₂Te₅, the best-measured film, while one laboratory's films and two Te-rich glasses mostly read high. It followed the changes among bulk Ge–Ga–Se glasses, but among like tellurides it did worse than assuming none. Other temperatures are unchecked, and many such glasses soften or crystallise below 600 K.", "cautions": ["Some of these results are doubtful; see the notes after them."], "at_300_k_w_per_m_k": 0.129, "along_x_y_and_z_at_300_k_w_per_m_k": [0.122, 0.123, 0.144], "by_temperature_w_per_m_k": {"100 K": 0.122, "150 K": 0.127, "200 K": 0.128, "250 K": 0.129, "300 K": 0.129, "400 K": 0.13, "500 K": 0.13, "600 K": 0.13}, "notes_on_the_results": {"cautions": ["In this cell, halving or doubling the Gaussian changes the value at 300 K by 10%.", "In this cell, halving or doubling the Gaussian changes the value at 100 K by 11%."]}}, "dielectric_response": {"method": "Perturbation theory in r²SCAN+rVV10 by our DFT code, on one shifted k-point, with the ions' part from the harmonic modes at Γ. One soft mode can dominate that part in a cell.", "known_error": "These weren't checked against measurements, and defect levels in a quenched cell's gap can inflate them. In 99 chalcogenide cells the electronic constant was a median 6% above that of a method in VASP, and the static one 9%. In this cell, the program warned that the k-points may be too few for this response.", "electronic_dielectric_constant": 20.6, "static_dielectric_constant": 56.3, "mean_born_charges_e": {"As": 1.52, "Se": -1.98, "Te": 0.03}}, "run_times": ["r²SCAN+rVV10 relaxation, perturbation theory with a field and Allen–Feldman sums in our DFT code (100 atoms): 4,157 s on 16 vCPUs (AMD EPYC)."]}